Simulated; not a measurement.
{"formula": "TiMnRuSb", "space_group": "F-43m", "property": "Mössbauer parameters", "of": {"nucleus": "121Sb"}, "method": {"name": "r²SCAN", "program": "dft", "known_error": "In our tests its isomer shifts missed 16 measured ones by 0.5 mm/s on average, and its quadrupole couplings missed 83 measured ones of various elements, three of them Sb's, by 10% in the median."}, "notes": ["The parameters are for atoms at rest. Velocities are for the γ ray of 37.13 keV.", "The isomer shift is against InSb, from the density at the nucleus by a straight line that is fitted to the measured shifts of 16 sites. In our tests that line put InSb itself at +0.47 mm/s, and not at zero. How well it ranks similar crystals hasn't been tested.", "The values leave out spin–orbit coupling."], "caution": "The crystal's structure or ground state is in some doubt; see the notes after the results.", "structure": {"cell": {"a": 6.143}, "sites": [["Ti", "4a", 0, 0, 0], ["Mn", "4c", 0.25, 0.25, 0.25], ["Ru", "4d", 0.75, 0.75, 0.75], ["Sb", "4b", 0.5, 0.5, 0.5]], "relaxed_in": "r²SCAN", "starting_structure": "a calculated one from the Open Quantum Materials Database"}, "values": {"sites": {"Sb": {"isomer_shift_mm_per_s": 4.24, "quadrupole_coupling_mm_per_s": 0}}}, "ground_state": {"method": "r²SCAN", "program": "dft", "energy_above_hull_meV_per_atom": 204, "magnetic_order": "none"}, "notes_on_the_results": {"notes": ["By Löwdin's projections, Sb's valence shell holds 1.41 s and 3.53 p electrons. These counts move charge from anions to cations, so they compare only between sites with like neighbours, and to about 0.03 electron. In a few test crystals an s electron was worth about −19 mm/s of shift, and a p electron +1.", "The remaining notes are on the crystal's structure and ground state.", "In r²SCAN, a gap as narrow as this crystal's is often half the real one, or less."]}, "run_times": {"this_property": ["r²SCAN single point with electric field gradients (4 atoms, 9×9×9 k-mesh): 9 s on 4 vCPUs (AMD EPYC).", "r²SCAN single point (4 atoms, 9×9×9 k-mesh): 6 s on 4 vCPUs (AMD EPYC).", "Together these used 60 vCPU-seconds."]}}